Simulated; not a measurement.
{"formula": "Hf5ZnSb3", "space_group": "P6_3/mcm", "property": "phonon spectrum", "method": {"name": "harmonic phonons by finite displacements in r²SCAN", "program": "The DFT code for the forces and phonopy 4.13 for the interpolation, with our own scripts for the force constants and sums", "known_error": "In our tests on crystals that r²SCAN makes metals without moments, the entropy at 298 K was typically 2% from the measured one and at worst 13% too low (13 crystals), the highest optical frequency at Γ, without any longitudinal shift, typically 4% and at worst 14% (14), and the zone's boundary wasn't tested."}, "notes": ["The force constants are from frozen waves at 4 distinct wavevectors, on a superlattice that is at least 11 Å across.", "The electrons are smeared by 0.15 eV, which weakens any anomaly that comes from the Fermi surface.", "The sums over the modes are given whether or not the crystal survives to each temperature, and leave out anharmonicity, thermal expansion and the electrons' part.", "The k-points can move a metal's low modes far: in our tests a denser mesh raised one by half in one metal, and made a large imaginary one real in another.", "An instability that the Fermi surface causes between the calculated wavevectors could be missed, as could a weak one to a uniform strain.", "The Debye temperature is that of a Debye spectrum with the same mean frequency, and can lie far from the usual one, which rests on the sound waves.", "The dispersion's lines are in the reciprocal axes of the conventional cell, and run from Γ up to the wave that doubles the primitive cell. A point with * is interpolated, which is least sure for the lowest branches, and can make a real mode imaginary.", "The values leave out spin–orbit coupling."], "structure": {"cell": {"a": 8.557, "c": 5.748}, "sites": [["Hf", "4d", "1/3", "2/3", 0], ["Hf", "6g", 0.2679, 0, 0.25], ["Zn", "2b", 0, 0, 0], ["Sb", "6g", 0.6137, 0, 0.25]], "relaxed_in": "r²SCAN", "starting_structure": "a calculated one from the Materials Project"}, "values": {"has_imaginary_modes": false, "highest_frequency_cm-1": 219, "optical_frequencies_at_gamma_cm-1": [52, 62, 62, 69, 76, 76, 88, 88, 90, 90, 90, 90, 92, 96, 104, 104, 109, 109, 112, 113, 113, 120, 120, 130, 136, 136, 142, 142, 152, 158, 164, 164, 164, 164, 164, 167, 167, 173, 181, 182, 182, 182, 182, 182, 198, 198, 201, 207, 210, 214, 214], "frequencies_at_zone_boundary_cm-1": {"M": [45, 46, 48, 49, 64, 70, 71, 71, 73, 76, 76, 85, 87, 88, 94, 94, 96, 99, 102, 107, 113, 114, 115, 115, 121, 123, 124, 129, 136, 141, 144, 152, 159, 161, 162, 162, 165, 166, 166, 170, 172, 175, 180, 183, 183, 183, 186, 198, 199, 203, 207, 208, 217, 219], "A": [60, 60, 60, 60, 82, 82, 84, 84, 91, 91, 91, 91, 92, 92, 95, 95, 95, 95, 114, 114, 114, 114, 119, 119, 119, 119, 126, 126, 134, 134, 134, 134, 139, 139, 159, 159, 169, 169, 173, 173, 173, 173, 180, 180, 180, 180, 185, 185, 203, 203, 209, 209, 209, 209], "L": [61, 61, 64, 64, 73, 73, 79, 79, 89, 89, 89, 89, 100, 100, 102, 102, 109, 109, 111, 111, 112, 112, 120, 120, 122, 122, 131, 131, 132, 132, 135, 135, 143, 143, 152, 152, 170, 170, 171, 171, 172, 172, 180, 180, 182, 182, 183, 183, 200, 200, 209, 209, 211, 211]}, "dispersion_cm-1": {"(ζ, 0, 0)": {"ζ = 0": [0, 0, 0, 52, 62, 62, 69, 76, 76, 88, 88, 90, 90, 90, 90, 92, 96, 104, 104, 109, 109, 112, 113, 113, 120, 120, 130, 136, 136, 142, 142, 152, 158, 164, 164, 164, 164, 164, 167, 167, 173, 181, 182, 182, 182, 182, 182, 197, 197, 201, 207, 210, 214, 214], "ζ = 1/4*": [25, 27, 48, 52, 57, 63, 68, 71, 80, 82, 82, 85, 87, 89, 92, 95, 99, 100, 101, 112, 114, 114, 117, 117, 120, 120, 123, 130, 133, 142, 143, 156, 158, 162, 163, 163, 163, 166, 167, 172, 175, 175, 179, 180, 182, 183, 185, 198, 198, 203, 206, 209, 215, 217], "ζ = 1/2": [45, 46, 48, 49, 64, 70, 71, 71, 73, 76, 76, 85, 87, 88, 94, 94, 96, 99, 102, 107, 113, 114, 115, 115, 121, 123, 124, 129, 136, 141, 144, 152, 159, 161, 162, 162, 165, 166, 166, 170, 172, 175, 180, 183, 183, 183, 186, 198, 199, 203, 207, 208, 217, 219]}, "(ζ, ζ, 0)": {"ζ = 0": [0, 0, 0, 52, 62, 62, 69, 76, 76, 88, 88, 90, 90, 90, 90, 92, 96, 104, 104, 109, 109, 112, 113, 113, 120, 120, 130, 136, 136, 142, 142, 152, 158, 164, 164, 164, 164, 164, 167, 167, 173, 181, 182, 182, 182, 182, 182, 197, 197, 201, 207, 210, 214, 214], "ζ = 1/3*": [47, 49, 49, 59, 62, 62, 69, 69, 70, 74, 80, 80, 90, 90, 94, 100, 100, 100, 100, 109, 113, 114, 115, 115, 118, 119, 125, 125, 140, 142, 142, 156, 156, 159, 161, 161, 162, 167, 167, 170, 174, 180, 180, 182, 182, 183, 185, 199, 199, 203, 208, 208, 218, 218], "ζ = 1/2": [45, 46, 48, 49, 64, 70, 71, 71, 73, 76, 76, 85, 87, 88, 94, 94, 96, 99, 102, 107, 113, 114, 115, 115, 121, 123, 124, 129, 136, 141, 144, 152, 159, 161, 162, 162, 165, 166, 166, 170, 172, 175, 180, 183, 183, 183, 186, 198, 199, 203, 207, 208, 217, 219]}, "(0, 0, ζ)": {"ζ = 0": [0, 0, 0, 52, 62, 62, 69, 76, 76, 88, 88, 90, 90, 90, 90, 92, 96, 104, 104, 109, 109, 112, 113, 113, 120, 120, 130, 136, 136, 142, 142, 152, 158, 164, 164, 164, 164, 164, 167, 167, 173, 181, 182, 182, 182, 182, 182, 197, 197, 201, 207, 210, 214, 214], "ζ = 1/4*": [33, 33, 62, 68, 71, 71, 74, 77, 77, 85, 85, 88, 89, 98, 98, 100, 103, 103, 104, 105, 105, 107, 117, 117, 118, 118, 125, 125, 134, 137, 137, 152, 153, 153, 158, 160, 168, 168, 172, 172, 175, 177, 181, 181, 182, 182, 189, 193, 200, 202, 202, 207, 213, 213], "ζ = 1/2": [60, 60, 60, 60, 82, 82, 84, 84, 91, 91, 91, 91, 92, 92, 95, 95, 95, 95, 114, 114, 114, 114, 119, 119, 119, 119, 126, 126, 134, 134, 134, 134, 139, 139, 159, 159, 169, 169, 173, 173, 173, 173, 180, 180, 180, 180, 185, 185, 203, 203, 209, 209, 209, 209]}}, "density_of_states": {"bin_width_cm-1": 20, "percent_of_modes": [0, 1, 4, 11, 13, 18, 10, 8, 15, 10, 10]}, "mean_frequency_cm-1": 132, "mean_frequency_by_element_cm-1": {"Hf": 115, "Zn": 181, "Sb": 144}, "debye_temperature_of_the_mean_frequency_K": 254, "widest_gap_cm-1": 0, "zero_point_energy_meV_per_atom": 24.6, "vibrational_free_energy_meV_per_atom": {"50 K": 24, "100 K": 19, "200 K": -4, "298 K": -39, "600 K": -189, "1000 K": -448}, "vibrational_entropy_J_per_K_mol_atoms": {"50 K": 4.6, "100 K": 14.5, "200 K": 29.1, "298 K": 38.5, "600 K": 55.6, "1000 K": 68.2}, "isochoric_heat_capacity_J_per_K_mol_atoms": {"50 K": 9.6, "100 K": 18.4, "200 K": 23.0, "298 K": 24.0, "600 K": 24.7, "1000 K": 24.9}, "isochoric_specific_heat_at_298_K_J_per_g_K": 0.163, "mean_on_site_force_constant_N_per_m": {"Hf": 159, "Zn": 135, "Sb": 160}, "rms_displacement_along_one_axis_at_298_K_Å": {"Hf": 0.07, "Zn": 0.076, "Sb": 0.07}, "rms_displacement_along_one_axis_at_0_K_Å": {"Hf": 0.031, "Zn": 0.04, "Sb": 0.033}, "rms_displacement_by_axis_at_298_K_Å": {"Hf": {"c": 0.068, "perpendicular to c": 0.071}, "Zn": {"c": 0.083, "perpendicular to c": 0.072}, "Sb": {"c": 0.073, "perpendicular to c": 0.068}}}, "ground_state": {"method": "r²SCAN", "program": "dft", "energy_above_hull_meV_per_atom": 0, "magnetic_order": "none"}, "notes_on_the_results": {"notes": ["The zone's boundary is listed only where a wave doubles the cell. The softest mode there has 66% of its kinetic energy on Hf and 29% on Sb, and moves the atoms mostly along c.", "The spectrum has no gap wider than 6 cm⁻¹."]}, "run_times": {"this_property": ["r²SCAN single point, 30 runs: from 19 s (18 atoms, 360 k-points) to 7.0 min (36 atoms, 180 k-points) on 16 vCPUs, summing to 1.8 h.", "phonopy, phonon spectrum and thermal properties from given force constants (18 atoms): 2 s on 4 vCPUs (AMD EPYC).", "phonopy, phonon density of states from given force constants (18 atoms): 2 s on 4 vCPUs (AMD EPYC).", "phonopy, phonon dispersion from given force constants (18 atoms): 2 s on 4 vCPUs (AMD EPYC).", "Together these used 29 vCPU-hours."]}}